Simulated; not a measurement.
{"material": "amorphous SiO₂/largely crystalline HfO₂ with an oxide layer of 75% Nb and 25% La", "family": "dipole layers between amorphous silica and largely crystalline hafnia", "design": {"dopant": "Nb", "codopant": "La", "share": 25}, "added_cations_1e14_per_cm2": {"La": 1.81, "Nb": 5.44}, "method": "Learned potentials made this structure. NEP89 quenched the two films, and PET-MAD relaxed them, and then, with every mass set to 25 u, melted the middle of the stack at 5000 K, held it at 3200 K for 4.5 ps, cooled it to 1400 K in 9 ps and then to 100 K, and relaxed it. r²SCAN at 500 eV (PAW, Γ point, dipole correction) then relaxed it for up to 12 steps, towards 0.12 eV/Å. Atoms tagged 0 stayed where the potentials put them, and those tagged 2 moved as one body. The undoped stacks' and crystalline oxides' values were calculated beforehand in the DFT code, with the same PAW files. A threshold shift is the vacuum step of a blank, which is the same stack with a layer of HfO₂, less this stack's.", "check_against_measurements": "This method missed its check: for six elements, differences between mean shifts were 0.32 V off, where 0.25 was allowed and predicting no change gives 0.44. That supports a large change's direction, and not its size. The other quantities are unchecked. No measured shift was compared for Nb.", "limits": "There is no silicon channel, gate metal or fixed charge, and the layer was put at the interface by hand. The potentials have no explicit long-range electrostatics. PET-MAD's energies favour large dipoles more than r²SCAN's do, so it probably exaggerates differences between layers. The slab's free faces can set its gap. The melt's height is fixed by an assumed volume for each oxide, which the added thickness mostly repeats.", "note": "This is one small glass. Its step scatters from glass to glass by 0.6 to 1.2 V, depending on the layer, so only the mean of many is a prediction. A state's shares are as the DFT code divides it among the atoms, and another division would give other shares.", "zero_of_the_shifts": "The blank only adds HfO₂ to HfO₂, which should shift nothing, yet its vacuum step lies 0.26 ± 0.05 V from that of the stack with no layer, for an unknown cause. So the zero of these shifts is unsure by about that much, and those from the blank were mostly more negative than the measured ones. This layer's mean shift is negative from the blank and positive from the stack with no layer, so the calculation doesn't show which way it moves a threshold.", "threshold_shift_of_all_cells_V": {"mean": -0.256, "standard_error": 0.071, "cells": 127, "mean_from_the_stack_with_no_layer": 0.009}, "r2SCAN": {"vacuum_step_hafnia_less_silica_eV": -2.007, "slab_gap_eV": 2.506, "highest_filled_state_shares": {"O": 0.95, "Si": 0.05, "Hf": 0.0, "Nb": 0.0, "La": 0.0}, "lowest_empty_state_shares": {"O": 0.31, "Si": 0.0, "Hf": 0.06, "Nb": 0.62, "La": 0.0}, "threshold_shift_V": 0.389, "largest_force_left_eV_per_angstrom": 0.103, "dopants": {"La": {"effective_coordination_number": 5.11, "oxygen_bond_angstrom": 2.439, "share_of_its_oxygens_on_Si": 0.27, "share_of_its_oxygens_on_Hf": 0.55}, "Nb": {"effective_coordination_number": 4.64, "oxygen_bond_angstrom": 1.909, "share_of_its_oxygens_on_Si": 0.29, "share_of_its_oxygens_on_Hf": 0.61}}, "Si_O_Si_bridges": 44, "oxygens_on_one_Si": 9, "O_O_bonds": 0}, "structure_from_the_learned_potentials": {"cell_angstrom": [10.5, 10.5, 30.0], "elements": "O O O O O O Si Si O Si Si O Si Si O O O Si O O O O O Si O Si O O O O O O Si O O Si Si Si O Si O O O O Si O O O Si O O Si Si Si O Si O O O Si O Si O O O Si O O O Si O O O Hf O Hf O O Hf O O O O O Hf Hf O O O O O O Hf O Hf O O O O Hf O O O O O O Hf Hf Hf Hf O O Hf O O O Hf Hf O O O Hf O O O Hf Hf Hf O Hf O O O Hf Hf O O Hf O O O O O Hf Nb Nb O O Nb Nb Nb O O O O O O O O La O O O O O La O O O Nb", "tags": "01001011010111000000111110000110010111011001010100001110001000111111111121122112221212221211211211112221111212112222212221212222212112111211211111111111111111111111111111", "positions_angstrom": [[6.141, 8.973, 7.48], [10.443, 4.329, 14.456], [9.391, 1.949, 9.24], [10.166, 5.298, 6.434], [0.857, 8.157, 10.286], [6.963, 2.756, 8.592], [8.343, 3.196, 9.337], [8.736, 7.806, 13.294], [1.742, 6.793, 5.662], [4.707, 8.819, 10.572], [8.683, 5.002, 7.04], [9.307, 0.173, 11.284], [6.357, 3.499, 11.459], [2.713, 4.915, 12.366], [5.403, 3.307, 6.634], [3.148, 7.397, 7.838], [1.824, 9.548, 8.163], [3.17, 6.574, 6.434], [3.683, 3.306, 8.612], [4.172, 9.455, 9.229], [6.256, 9.148, 10.812], [9.232, 0.282, 15.642], [8.952, 8.29, 10.637], [3.697, 2.898, 10.218], [4.53, 7.189, 10.473], [0.199, 6.823, 6.184], [8.494, 9.266, 6.756], [4.538, 7.1, 5.705], [6.724, 8.22, 5.184], [1.276, 10.147, 11.761], [2.88, 1.541, 10.63], [7.877, 6.436, 6.818], [0.592, 8.653, 8.75], [3.116, 4.249, 10.932], [10.077, 9.801, 9.233], [9.044, 0.427, 9.724], [10.333, 9.231, 11.27], [6.688, 2.019, 14.245], [7.638, 0.006, 8.994], [7.433, 8.013, 10.897], [2.145, 1.659, 15.822], [3.407, 5.007, 6.685], [8.854, 4.558, 8.613], [1.103, 5.262, 12.289], [5.357, 8.448, 6.123], [6.539, 3.053, 13.012], [4.016, 9.436, 6.465], [3.798, 9.568, 11.718], [8.147, 7.855, 5.974], [7.968, 3.675, 6.354], [6.979, 1.038, 6.647], [7.304, 10.127, 7.467], [2.684, 0.417, 11.822], [5.609, 6.052, 9.983], [7.208, 0.506, 13.903], [4.506, 4.257, 7.601], [0.11, 7.644, 7.586], [5.345, 5.358, 8.514], [7.861, 2.624, 15.274], [3.329, 9.028, 7.913], [9.567, 7.525, 5.206], [6.842, 2.643, 6.982], [7.866, 3.393, 10.866], [8.214, 8.554, 14.67], [3.472, 6.202, 12.948], [7.896, 10.086, 15.058], [5.212, 2.581, 10.768], [9.758, 6.597, 16.384], [7.01, 6.834, 9.86], [0.264, 5.693, 13.58], [9.276, 6.278, 13.408], [3.08, 0.951, 13.292], [10.274, 3.43, 24.814], [8.393, 1.053, 20.746], [1.127, 6.809, 14.404], [10.272, 10.121, 23.288], [5.023, 9.002, 23.001], [6.59, 5.048, 21.088], [5.102, 6.61, 20.613], [5.022, 6.28, 22.802], [5.023, 3.751, 22.992], [6.77, 3.431, 24.811], [10.337, 1.456, 17.541], [8.522, 9.006, 22.996], [6.595, 3.89, 19.343], [6.772, 4.869, 23.282], [10.275, 6.237, 24.754], [10.27, 0.987, 24.765], [6.871, 2.366, 20.71], [1.521, 9.001, 22.997], [10.188, 7.592, 20.966], [3.22, 5.083, 21.194], [1.522, 7.528, 24.385], [3.231, 10.425, 21.078], [1.42, 0.135, 16.881], [8.523, 3.756, 23.0], [7.723, 5.427, 15.541], [6.75, 5.276, 17.803], [3.245, 2.43, 21.098], [5.212, 9.256, 17.167], [5.03, 1.03, 22.804], [8.522, 6.283, 22.799], [3.269, 8.677, 24.816], [6.768, 10.42, 21.213], [1.524, 7.942, 19.273], [0.081, 9.035, 17.391], [10.456, 3.953, 19.283], [1.522, 2.282, 24.39], [8.477, 6.405, 20.695], [5.022, 7.53, 24.388], [10.08, 2.323, 20.444], [10.46, 5.066, 21.087], [10.274, 4.867, 23.282], [3.273, 6.234, 24.758], [1.527, 6.278, 22.799], [10.271, 8.678, 24.812], [3.272, 10.115, 23.287], [5.11, 1.112, 20.635], [6.772, 6.237, 24.756], [6.773, 8.679, 24.814], [8.523, 1.035, 22.804], [1.439, 1.272, 20.674], [1.524, 3.749, 22.996], [8.898, 7.369, 18.822], [3.274, 3.428, 24.813], [3.273, 4.867, 23.283], [8.522, 7.533, 24.384], [5.024, 2.283, 24.386], [3.275, 0.986, 24.757], [3.216, 9.158, 19.438], [1.518, 1.028, 22.807], [5.022, 10.333, 19.107], [7.667, 2.365, 18.183], [6.773, 10.121, 23.289], [1.554, 6.514, 20.715], [10.262, 10.354, 21.127], [6.824, 7.52, 20.582], [8.523, 2.283, 24.391], [3.391, 7.659, 20.901], [4.692, 5.128, 19.159], [6.777, 0.988, 24.765], [9.765, 4.096, 17.293], [1.702, 5.116, 19.186], [10.273, 8.969, 19.467], [3.418, 2.515, 14.776], [8.007, 6.584, 17.298], [8.647, 10.369, 19.011], [3.77, 3.933, 15.946], [8.591, 0.958, 17.417], [0.856, 7.615, 16.214], [3.256, 3.768, 19.751], [1.741, 2.686, 19.136], [2.26, 6.756, 16.885], [10.04, 8.646, 12.817], [4.526, 8.224, 15.603], [6.766, 7.816, 16.972], [5.811, 5.002, 11.212], [6.95, 10.323, 16.44], [8.551, 4.719, 19.51], [3.075, 8.29, 13.716], [3.219, 9.882, 17.403], [4.607, 7.816, 18.544], [4.831, 2.681, 19.194], [2.856, 3.663, 13.412], [5.246, 1.88, 14.95], [4.507, 5.987, 16.738], [1.422, 10.457, 19.134], [7.348, 7.634, 12.485], [1.554, 9.228, 15.369], [8.994, 4.144, 15.634]]}, "structure_after_r2SCAN": {"cell_angstrom": [10.5, 10.5, 30.0], "elements": "O O O O O O Si Si O Si Si O Si Si O O O Si O O O O O Si O Si O O O O O O Si O O Si Si Si O Si O O O O Si O O O Si O O Si Si Si O Si O O O Si O Si O O O Si O O O Si O O O Hf O Hf O O Hf O O O O O Hf Hf O O O O O O Hf O Hf O O O O Hf O O O O O O Hf Hf Hf Hf O O Hf O O O Hf Hf O O O Hf O O O Hf Hf Hf O Hf O O O Hf Hf O O Hf O O O O O Hf Nb Nb O O Nb Nb Nb O O O O O O O O La O O O O O La O O O Nb", "tags": "01001011010111000000111110000110010111011001010100001110001000111111111121122112221212221211211211112221111212112222212221212222212112111211211111111111111111111111111111", "positions_angstrom": [[6.141, 8.973, 7.48], [10.244, 3.993, 14.448], [9.391, 1.949, 9.24], [10.166, 5.298, 6.434], [0.81, 8.092, 10.266], [6.963, 2.756, 8.592], [8.34, 3.195, 9.339], [8.693, 7.592, 13.275], [1.742, 6.793, 5.662], [4.658, 8.745, 10.565], [8.683, 5.002, 7.04], [9.267, 0.115, 11.297], [6.286, 3.347, 11.406], [2.564, 4.626, 12.438], [5.403, 3.307, 6.634], [3.148, 7.397, 7.838], [1.824, 9.548, 8.163], [3.17, 6.574, 6.434], [3.683, 3.306, 8.612], [4.172, 9.455, 9.229], [6.208, 9.079, 10.81], [9.011, -0.036, 15.724], [8.89, 8.264, 10.58], [3.656, 2.744, 10.174], [4.488, 7.116, 10.48], [0.199, 6.823, 6.184], [8.494, 9.266, 6.756], [4.538, 7.1, 5.705], [6.724, 8.22, 5.184], [1.193, 10.027, 11.777], [2.854, 1.36, 10.565], [7.877, 6.436, 6.818], [0.592, 8.653, 8.75], [3.028, 3.976, 11.03], [10.077, 9.801, 9.233], [9.039, 0.422, 9.734], [10.258, 9.137, 11.251], [6.535, 1.714, 14.151], [7.638, 0.006, 8.994], [7.387, 7.951, 10.879], [2.037, 1.117, 15.891], [3.407, 5.007, 6.685], [8.854, 4.558, 8.613], [0.944, 4.92, 12.299], [5.357, 8.448, 6.123], [6.41, 2.746, 12.914], [4.016, 9.436, 6.465], [3.708, 9.424, 11.724], [8.147, 7.855, 5.974], [7.968, 3.675, 6.354], [6.979, 1.038, 6.647], [7.304, 10.127, 7.467], [2.615, 0.267, 11.78], [5.572, 5.969, 10.015], [7.023, 0.161, 13.908], [4.506, 4.257, 7.601], [0.11, 7.644, 7.586], [5.345, 5.358, 8.514], [7.725, 2.315, 15.126], [3.329, 9.028, 7.913], [9.567, 7.525, 5.206], [6.842, 2.643, 6.982], [7.822, 3.351, 10.865], [8.167, 8.255, 14.69], [3.284, 5.975, 12.923], [7.698, 9.752, 15.082], [5.185, 2.424, 10.658], [9.552, 6.042, 16.452], [6.979, 6.732, 9.898], [0.08, 5.341, 13.577], [9.142, 6.031, 13.373], [2.959, 0.829, 13.257], [10.038, 2.636, 24.936], [8.181, 0.301, 20.893], [0.95, 6.417, 14.446], [10.037, 9.326, 23.41], [4.787, 8.208, 23.123], [6.35, 4.254, 21.201], [4.878, 5.823, 20.792], [4.786, 5.486, 22.924], [4.788, 2.956, 23.114], [6.535, 2.636, 24.933], [10.133, 0.948, 17.766], [8.287, 8.211, 23.117], [6.376, 3.221, 19.376], [6.537, 4.074, 23.404], [10.039, 5.442, 24.875], [10.035, 0.192, 24.887], [6.698, 1.613, 20.681], [1.286, 8.206, 23.118], [9.955, 6.844, 21.074], [2.997, 4.316, 21.32], [1.286, 6.734, 24.507], [3.01, 9.652, 21.205], [1.237, -0.35, 16.99], [8.288, 2.961, 23.121], [7.469, 4.962, 15.663], [6.542, 4.818, 18.002], [3.037, 1.68, 21.21], [4.972, 8.753, 17.199], [4.794, 0.235, 22.926], [8.287, 5.488, 22.921], [3.034, 7.882, 24.938], [6.538, 9.684, 21.347], [1.27, 7.246, 19.393], [-0.158, 8.505, 17.484], [10.228, 3.178, 19.333], [1.287, 1.487, 24.512], [8.269, 5.651, 20.798], [4.786, 6.735, 24.51], [9.864, 1.577, 20.575], [10.226, 4.306, 21.199], [10.039, 4.072, 23.404], [3.037, 5.439, 24.879], [1.291, 5.483, 22.921], [10.035, 7.883, 24.934], [3.037, 9.32, 23.409], [4.905, 0.402, 20.748], [6.536, 5.442, 24.878], [6.537, 7.884, 24.936], [8.288, 0.241, 22.926], [1.224, 0.541, 20.806], [1.289, 2.954, 23.117], [8.654, 6.729, 18.948], [3.038, 2.633, 24.934], [3.038, 4.072, 23.404], [8.286, 6.738, 24.506], [4.788, 1.488, 24.508], [3.039, 0.191, 24.879], [2.982, 8.454, 19.511], [1.283, 0.234, 22.929], [4.793, 9.693, 19.215], [7.391, 1.817, 18.087], [6.537, 9.326, 23.411], [1.296, 5.777, 20.818], [10.027, 9.584, 21.256], [6.587, 6.745, 20.748], [8.287, 1.488, 24.513], [3.172, 6.89, 20.938], [4.441, 4.453, 19.255], [6.541, 0.194, 24.886], [9.563, 3.512, 17.338], [1.449, 4.386, 19.299], [10.04, 8.273, 19.568], [3.227, 2.144, 14.844], [7.757, 6.094, 17.354], [8.411, 9.745, 19.108], [3.548, 3.426, 16.169], [8.401, 0.394, 17.539], [0.626, 7.121, 16.281], [3.042, 3.044, 19.855], [1.543, 1.948, 19.264], [2.019, 6.273, 16.975], [9.989, 8.437, 12.777], [4.251, 7.824, 15.62], [6.552, 7.35, 16.984], [5.71, 4.857, 11.204], [6.731, 9.854, 16.45], [8.341, 3.959, 19.63], [2.796, 8.016, 13.683], [2.982, 9.358, 17.531], [4.359, 7.244, 18.495], [4.619, 2.001, 19.319], [2.727, 3.488, 13.606], [5.095, 1.629, 14.88], [4.27, 5.499, 16.802], [1.193, 9.767, 19.268], [7.316, 7.525, 12.448], [1.306, 8.788, 15.469], [8.84, 3.745, 15.67]]}, "run_times": ["melt and quench of 2 cells with the learned potential PET-MAD, 64 runs (170 atoms): 2,543 to 5,488 s each on 4 vCPUs (AMD EPYC, Intel Xeon).", "r²SCAN relaxation, 128 runs (170 atoms): 110 to 845 s each on 16 vCPUs (AMD EPYC, Intel Xeon).", "HSE06 single point, 4 runs (170 atoms): 463 to 545 s each on 16 vCPUs (AMD EPYC)."]}